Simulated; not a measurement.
{"formula": "RbYTe2", "space_group": "P6_3/mmc", "property": "Bader charges", "method": {"name": "r²SCAN+rVV10, with Bader's analysis of the density", "program": "our DFT code", "known_error": "In our tests on over 100 crystals, our DFT code's and VASP's mean charges of an element differed by 0.01 e in the median, and by about 0.3 e at most, in perchlorates, where our DFT code's match a calculation with all the electrons."}, "notes": ["A Bader charge is not an oxidation state: in a salt it's usually smaller, and in an alloy it also counts how the atoms share the space.", "Our own script averages the atoms' charges, and gives any maximum of the density on a bond between two like atoms of a non-metal or metalloid to those atoms.", "The values leave out spin–orbit coupling.", "The remaining notes are on the crystal's structure and ground state.", "The gap in r²SCAN+rVV10 is typically 20 to 30% too narrow, by our tests.", "With spin–orbit coupling a gap in r²SCAN+rVV10 is usually too narrow, so it needn't be nearer the real one than the gap without."], "values": {"mean_charges_e": {"Rb": 0.78, "Y": 1.89, "Te": -1.33}, "mean_basin_volumes_Å3": {"Rb": 29.5, "Y": 16.6, "Te": 50.0}}, "structure": {"cell": {"a": 4.48, "c": 16.929}, "sites": [["Rb", "2c", "1/3", "2/3", 0.25], ["Y", "2a", 0, 0, 0], ["Te", "4f", "1/3", "2/3", 0.6009]], "relaxed_in": "r²SCAN+rVV10", "starting_structure": "a calculated one from the Materials Project"}, "ground_state": {"method": "r²SCAN+rVV10", "program": "our DFT code", "energy_above_hull_meV_per_atom": 0, "magnetic_order": "none"}, "run_times": {"this_property": ["Our DFT code, r²SCAN+rVV10 single point with Bader charges (8 atoms, 243 k-points): 17 s on 4 vCPUs (AMD EPYC)."]}}